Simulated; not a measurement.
{"formula": "Zr3Pd3Al2", "space_group": "P6_3/mcm", "property": "relaxed structure and formation energy", "method": {"name": "r²SCAN", "program": "dft", "known_error": "On alloys and other crystals with few anions or none in our tests, it missed measured formation enthalpies by 0.05 eV per atom and volumes by 1.5% on average. Its competing phases and elements may have used any of our builds. Put on one zero, their energies agreed within 0.13 meV per atom in nine of ten, but about one magnetic run in fifty ended in another state."}, "notes": ["A learned potential took the relaxation's first steps, and DFT finished it. No distortion of lower symmetry was looked for, except any that an order of spins or orbitals brings, so the crystal may be unstable against one.", "The hull is built from a list of measured and predicted phases of these elements, in the same method. Most of those were relaxed by a learned potential and then loosely by DFT, which in a few left the potential's cell as it was.", "In our tests the cohesive energies of 22 transition metals missed by 0.4 eV per atom on average, and a compound carries its elements' errors in proportion.", "The states at the Fermi level are averaged over about 0.1 eV.", "The formation energy is relative to ω-Zr (lower in r²SCAN than its usual form), fcc Pd (ferromagnetic in r²SCAN, unlike the real metal; the moments lower that metal by about 10 meV per Pd atom) and fcc Al.", "Our list of phases has no other structure of this formula, so none was compared."], "values": {"formation_energy_eV_per_atom": -0.741, "energy_above_hull_meV_per_atom": 30, "cohesive_energy_eV_per_atom": 5.31, "band_gap_eV": 0.0, "states_at_fermi_level_per_eV_per_atom": 0.69, "unenhanced_sommerfeld_coefficient_mJ_per_K2_per_mol_of_atoms": 1.62, "density_g_per_cm3": 7.51, "volume_Å3_per_atom": 17.87, "magnetic_order": "none", "dimensions_of_bonding": 3, "is_polar": false, "nearest_neighbours_Å": {"Al–Al": 2.65, "Zr–Pd": 2.71}, "neighbours": {"Zr": "5 Pd (1 at 2.71, 2 at 2.78 and 2 at 2.90 Å), 4 Al at 3.28 Å and 6 Zr (4 at 3.32 and 2 at 3.47 Å)", "Pd": "5 Zr (1 at 2.71, 2 at 2.78 and 2 at 2.90 Å), 4 Al at 2.75 Å and 2 Pd at 3.06 Å", "Al": "2 Al at 2.65 Å, 6 Pd at 2.75 Å and 6 Zr at 3.28 Å"}, "lowest_mixture_of_other_formulas": [{"formula": "ZrPdAl", "space_group": "P-62c", "share_of_atoms": 0.75, "formation_energy_eV_per_atom": -0.801, "structure_is_by_analogy": true}, {"formula": "ZrPd", "space_group": "Cmcm", "share_of_atoms": 0.25, "formation_energy_eV_per_atom": -0.68, "structure_is_from": "the Materials Project"}], "energy_above_that_mixture_meV_per_atom": 30}, "structure": {"cell": {"a": 7.896, "c": 5.295}, "sites": [["Zr", "6g", 0.2536, 0, 0.25], ["Pd", "6g", 0.5973, 0, 0.25], ["Al", "4d", "1/3", "2/3", 0]], "relaxed_in": "r²SCAN", "before_relaxation": {"source": "a calculated one from the Alexandria database", "space_group": "P6_3/mcm", "cell": {"a": 7.934, "c": 5.32}, "sites": [["Zr", "6g", 0.2504, 0, 0.25], ["Pd", "6g", 0.5961, 0, 0.25], ["Al", "4d", "1/3", "2/3", 0]]}}, "notes_on_the_results": {"notes": ["No lower state came from starting with parallel or opposed spins."]}, "run_times": {"relaxation_and_ground_state": ["The learned potential PET-MAD, first guess at the structure, which DFT may not use (16 atoms): 14 s on 4 vCPUs (AMD EPYC).", "r²SCAN single point, 8 runs (16 atoms): from 13 s (175 k-points, light settings) to 59 s (175 k-points, spin-polarised, light settings) on 4 vCPUs (Intel Xeon), summing to 3.9 min.", "r²SCAN single point, 5 runs: from 10 s (16 atoms, 490 k-points) to 44 s (32 atoms, 126 k-points, spin-polarised, light settings) on 16 vCPUs, summing to 1.9 min.", "r²SCAN relaxation (16 atoms, 175 k-points, 5 steps): 9 s on 16 vCPUs (AMD EPYC).", "r²SCAN single point with band energies (16 atoms, 200 k-points, bands at 104 k-points): 17 s on 16 vCPUs (Intel Xeon).", "Together these used 53 vCPU-minutes."]}}